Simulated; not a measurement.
{"material": "amorphous SiO₂/largely crystalline HfO₂ with an oxide layer of 50% Ba and 50% Dy", "family": "dipole layers between amorphous silica and largely crystalline hafnia", "design": {"dopant": "Dy", "codopant": "Ba", "share": 50}, "added_cations_1e14_per_cm2": {"Ba": 3.63, "Dy": 3.63}, "method": "Learned potentials made this structure. NEP89 quenched the two films, and PET-MAD relaxed them, and then, with every mass set to 25 u, melted the middle of the stack at 5000 K, held it at 3200 K for 4.5 ps, cooled it to 1400 K in 9 ps and then to 100 K, and relaxed it. r²SCAN in our DFT code at 500 eV (PAW, Γ point, dipole correction) then relaxed it for up to 12 steps, towards 0.12 eV/Å. Atoms tagged 0 stayed where the potentials put them, and those tagged 2 moved as one body. The undoped stacks' and crystalline oxides' values were calculated beforehand in our DFT code, with the same PAW files. A threshold shift is the vacuum step of a blank, which is the same stack with a layer of HfO₂, less this stack's. The learned potential is poor for open 4f shells, so it melted Y in place of Dy, and only the DFT relaxation tells the two apart. There Dy is trivalent, with its 4f electrons held in the core, so their levels are left out of the gap.", "check_against_measurements": "This method missed its check: for six elements, differences between mean shifts were 0.32 V off, where 0.25 was allowed and predicting no change gives 0.44. That supports a large change's direction, and not its size. The other quantities are unchecked. No measured shift was compared for Ba. Measured with Dy alone, in other stacks: about −0.25 V from a 1 nm cap, of which an unknown share reached the interface (Van Elshocht et al., Journal of Vacuum Science and Technology B 27, 209, 2009).", "limits": "There is no silicon channel, gate metal or fixed charge, and the layer was put at the interface by hand. The potentials have no explicit long-range electrostatics. PET-MAD's energies favour large dipoles more than r²SCAN's do, so it probably exaggerates differences between layers. The slab's free faces can set its gap. The melt's height is fixed by an assumed volume for each oxide, which the added thickness mostly repeats.", "note": "This is one small glass. Its step scatters from glass to glass by 0.6 to 1.2 V, depending on the layer, so only the mean of many is a prediction. A state's shares are as our DFT code divides it among the atoms, and another division would give other shares.", "caution": "Some of these results are doubtful; see the notes after them.", "zero_of_the_shifts": "The blank only adds HfO₂ to HfO₂, which should shift nothing, yet its vacuum step lies 0.26 ± 0.05 V from that of the stack with no layer, for an unknown cause. So the zero of these shifts is unsure by about that much, and those from the blank were mostly more negative than the measured ones.", "threshold_shift_of_all_cells_V": {"mean": -0.98, "standard_error": 0.08, "cells": 128, "mean_from_the_stack_with_no_layer": -0.715}, "r2SCAN": {"vacuum_step_hafnia_less_silica_eV": -2.213, "slab_gap_eV": 3.235, "highest_filled_state_shares": {"O": 0.95, "Si": 0.03, "Hf": 0.0, "Dy": 0.01, "Ba": 0.01}, "lowest_empty_state_shares": {"O": 0.43, "Si": 0.0, "Hf": 0.57, "Dy": 0.0, "Ba": 0.0}, "threshold_shift_V": 0.831, "largest_force_left_eV_per_angstrom": 0.061, "dopants": {"Ba": {"effective_coordination_number": 5.21, "oxygen_bond_angstrom": 2.666, "share_of_its_oxygens_on_Si": 0.52, "share_of_its_oxygens_on_Hf": 0.52}, "Dy": {"effective_coordination_number": 5.23, "oxygen_bond_angstrom": 2.235, "share_of_its_oxygens_on_Si": 0.58, "share_of_its_oxygens_on_Hf": 0.47}}, "Si_O_Si_bridges": 41, "oxygens_on_one_Si": 14, "O_O_bonds": 0}, "structure_from_the_learned_potentials": {"cell_angstrom": [10.5, 10.5, 29.0], "elements": "O O O O O O O O Si O Si O O O Si O Si O O Si O Si O O Si Si Si O O O Si O O O Si O Si O O O Si O O O O O O O O Si Si Si Si O Si O O O O Si O O Si O Si O Si O O O Si Si Hf O O Hf Hf O O O O Hf O O O O O Hf O Hf O O O O Hf O O Hf O Hf O Hf O O O O O O Hf O O O O Hf Hf Hf O Hf O O Hf O O O Hf O Hf O O O Hf Hf O O Hf O Hf O O O Hf O Hf O Dy Ba Ba Ba O O O O O O Dy O Dy O Dy Ba O O", "tags": "001010101101101100101000000111100101010101101000101000101111001110101011212122221212212111121121211212122211222212112122112122122122112111121211111111111111111111", "positions_angstrom": [[5.346, 7.885, 5.328], [6.791, 5.822, 5.729], [7.412, 9.516, 12.342], [0.037, 2.566, 6.544], [8.458, 7.34, 13.573], [3.437, 4.273, 7.963], [6.207, 4.311, 12.35], [1.665, 0.792, 5.576], [1.203, 8.812, 12.927], [7.346, 0.7, 10.447], [1.586, 2.216, 6.338], [6.974, 6.788, 11.536], [1.013, 0.89, 10.736], [2.336, 8.826, 7.074], [7.688, 10.177, 9.225], [9.956, 4.993, 9.456], [7.77, 0.373, 6.177], [4.191, 5.452, 5.705], [4.788, 3.061, 14.098], [1.474, 7.513, 7.551], [6.718, 1.66, 12.877], [8.383, 5.905, 5.998], [7.542, 0.557, 7.772], [5.347, 9.317, 7.525], [9.937, 8.491, 5.788], [5.214, 8.133, 8.639], [2.143, 9.734, 5.713], [8.711, 4.725, 12.091], [6.262, 9.598, 17.111], [4.052, 8.131, 9.757], [0.238, 9.93, 10.394], [5.153, 6.782, 7.724], [8.458, 3.424, 7.864], [2.513, 2.167, 12.353], [2.932, 2.97, 8.778], [3.464, 10.376, 11.079], [5.375, 6.476, 6.127], [5.86, 7.9, 13.631], [8.534, 5.994, 7.623], [2.531, 8.222, 12.047], [9.028, 3.075, 6.366], [9.209, 1.026, 12.484], [7.328, 4.842, 9.837], [8.937, 9.77, 5.878], [1.14, 5.673, 11.428], [9.098, 7.178, 5.252], [3.725, 9.862, 5.272], [1.899, 6.135, 6.771], [9.365, 9.904, 9.513], [8.52, 4.809, 8.734], [7.902, 9.612, 17.198], [2.922, 4.879, 6.532], [5.168, 9.394, 5.896], [10.449, 7.977, 7.243], [7.209, 7.935, 12.74], [0.84, 8.941, 5.009], [6.726, 8.783, 9.31], [0.05, 9.07, 11.784], [1.559, 9.19, 9.708], [0.986, 5.34, 9.86], [6.382, 10.398, 5.463], [2.355, 1.893, 7.725], [2.911, 8.92, 10.607], [3.584, 2.107, 9.949], [7.715, 0.609, 12.067], [8.192, 1.866, 5.669], [2.642, 1.281, 11.04], [2.261, 3.598, 5.74], [1.478, 6.72, 9.033], [8.988, 4.465, 5.514], [7.338, 5.183, 11.458], [6.287, 3.102, 13.542], [3.958, 2.396, 23.566], [0.125, 9.642, 18.318], [2.669, 4.149, 23.936], [3.081, 6.182, 17.206], [1.292, 4.148, 22.466], [0.17, 9.398, 22.169], [7.95, 5.891, 21.975], [7.945, 9.393, 21.975], [3.932, 2.766, 19.129], [3.955, 9.396, 23.566], [2.271, 0.621, 17.921], [5.423, 5.897, 22.168], [5.109, 7.646, 23.987], [7.573, 5.027, 17.719], [2.696, 9.396, 21.983], [7.722, 5.751, 19.603], [1.058, 1.804, 15.62], [7.674, 3.24, 16.842], [6.357, 4.298, 20.344], [7.914, 7.644, 23.927], [6.089, 0.753, 20.301], [3.884, 8.41, 19.563], [1.292, 7.649, 22.468], [9.327, 4.594, 19.993], [2.664, 0.646, 23.937], [2.107, 9.338, 18.915], [6.352, 7.34, 20.277], [3.96, 5.896, 23.564], [9.197, 7.128, 19.628], [6.544, 4.147, 22.461], [2.136, 8.085, 17.255], [10.355, 7.648, 23.991], [5.111, 4.146, 23.988], [2.666, 7.649, 23.939], [5.942, 2.422, 17.416], [1.729, 0.436, 20.409], [9.203, 9.396, 23.558], [2.7, 5.9, 21.982], [0.173, 2.398, 22.17], [5.419, 9.398, 22.171], [8.031, 9.437, 18.854], [9.205, 2.397, 23.559], [5.894, 2.522, 19.417], [0.148, 1.086, 17.215], [5.106, 0.647, 23.99], [2.189, 2.257, 19.783], [7.913, 0.649, 23.923], [10.353, 0.647, 23.987], [0.534, 4.145, 15.866], [2.459, 4.431, 16.41], [7.916, 4.149, 23.936], [4.85, 6.019, 18.29], [6.536, 0.648, 22.458], [7.947, 2.405, 21.975], [9.639, 9.19, 20.06], [0.176, 5.899, 22.175], [10.358, 4.145, 23.989], [1.594, 10.184, 13.663], [1.29, 0.648, 22.466], [9.205, 5.895, 23.561], [9.479, 0.593, 20.539], [0.373, 2.285, 18.806], [6.539, 7.648, 22.457], [4.072, 6.731, 15.64], [4.28, 6.487, 20.074], [8.551, 8.3, 16.519], [0.993, 7.939, 20.252], [2.698, 2.394, 21.984], [0.491, 5.888, 19.599], [5.42, 2.398, 22.17], [9.362, 2.506, 20.185], [1.301, 4.028, 20.407], [0.033, 7.56, 16.212], [6.767, 6.503, 15.572], [3.998, 8.985, 14.67], [3.28, 4.682, 12.744], [0.767, 3.932, 13.912], [8.745, 0.44, 16.738], [0.553, 5.831, 17.633], [9.901, 5.69, 15.341], [7.932, 2.469, 18.885], [9.634, 2.963, 16.706], [0.573, 1.686, 13.331], [0.889, 7.681, 14.04], [5.9, 9.347, 19.326], [2.548, 6.001, 19.298], [10.12, 5.87, 13.099], [3.73, 2.199, 16.197], [1.788, 3.892, 9.617], [7.23, 3.525, 14.868]]}, "structure_after_r2SCAN": {"cell_angstrom": [10.5, 10.5, 29.0], "elements": "O O O O O O O O Si O Si O O O Si O Si O O Si O Si O O Si Si Si O O O Si O O O Si O Si O O O Si O O O O O O O O Si Si Si Si O Si O O O O Si O O Si O Si O Si O O O Si Si Hf O O Hf Hf O O O O Hf O O O O O Hf O Hf O O O O Hf O O Hf O Hf O Hf O O O O O O Hf O O O O Hf Hf Hf O Hf O O Hf O O O Hf O Hf O O O Hf Hf O O Hf O Hf O O O Hf O Hf O Dy Ba Ba Ba O O O O O O Dy O Dy O Dy Ba O O", "tags": "001010101101101100101000000111100101010101101000101000101111001110101011212122221212212111121121211212122211222212112122112122122122112111121211111111111111111111", "positions_angstrom": [[5.346, 7.885, 5.328], [6.791, 5.822, 5.729], [7.204, 9.397, 12.156], [0.037, 2.566, 6.544], [8.334, 7.235, 13.299], [3.437, 4.273, 7.963], [5.926, 4.158, 12.117], [1.665, 0.792, 5.576], [1.073, 8.667, 12.818], [7.224, 0.653, 10.326], [1.586, 2.216, 6.338], [6.672, 6.666, 11.42], [0.959, 0.834, 10.704], [2.336, 8.826, 7.074], [7.654, 10.125, 9.158], [9.905, 5.009, 9.522], [7.77, 0.373, 6.177], [4.191, 5.452, 5.705], [4.613, 2.986, 13.967], [1.474, 7.513, 7.551], [6.418, 1.481, 12.679], [8.383, 5.905, 5.998], [7.542, 0.557, 7.772], [5.347, 9.317, 7.525], [9.937, 8.491, 5.788], [5.214, 8.133, 8.639], [2.143, 9.734, 5.713], [8.405, 4.583, 12.002], [5.875, 9.256, 16.761], [4.022, 8.118, 9.721], [0.188, 9.877, 10.302], [5.153, 6.782, 7.724], [8.458, 3.424, 7.864], [2.446, 2.041, 12.368], [2.932, 2.97, 8.778], [3.413, 10.321, 11.033], [5.375, 6.476, 6.127], [5.73, 7.808, 13.55], [8.534, 5.994, 7.623], [2.436, 8.141, 11.959], [9.028, 3.075, 6.366], [8.97, 0.902, 12.397], [7.218, 4.816, 9.698], [8.937, 9.77, 5.878], [1.108, 5.636, 11.389], [9.098, 7.178, 5.252], [3.725, 9.862, 5.272], [1.899, 6.135, 6.771], [9.32, 9.88, 9.438], [8.52, 4.809, 8.734], [7.52, 9.255, 16.81], [2.922, 4.879, 6.532], [5.168, 9.394, 5.896], [10.449, 7.977, 7.243], [7.023, 7.834, 12.582], [0.84, 8.941, 5.009], [6.736, 8.708, 9.268], [-0.043, 8.996, 11.664], [1.521, 9.163, 9.628], [0.972, 5.319, 9.825], [6.382, 10.398, 5.463], [2.355, 1.893, 7.725], [2.854, 8.876, 10.552], [3.549, 2.104, 9.966], [7.5, 0.486, 11.933], [8.192, 1.866, 5.669], [2.615, 1.232, 11.019], [2.261, 3.598, 5.74], [1.462, 6.7, 9.026], [8.988, 4.465, 5.514], [7.075, 5.077, 11.309], [6.053, 2.945, 13.289], [3.607, 1.976, 23.134], [-0.19, 9.208, 17.854], [2.318, 3.729, 23.504], [2.784, 5.78, 16.778], [0.942, 3.728, 22.035], [-0.18, 8.978, 21.738], [7.599, 5.471, 21.544], [7.594, 8.973, 21.543], [3.586, 2.378, 18.722], [3.604, 8.976, 23.135], [1.979, 0.221, 17.546], [5.073, 5.477, 21.737], [4.758, 7.226, 23.556], [7.256, 4.621, 17.345], [2.346, 8.976, 21.552], [7.408, 5.346, 19.204], [0.736, 1.56, 15.318], [7.34, 2.835, 16.478], [5.977, 3.91, 19.915], [7.564, 7.225, 23.496], [5.716, 0.352, 19.89], [3.557, 7.987, 19.158], [0.941, 7.229, 22.036], [9.0, 4.177, 19.604], [2.313, 0.226, 23.506], [1.807, 8.931, 18.507], [6.024, 6.928, 19.865], [3.61, 5.476, 23.132], [8.869, 6.727, 19.197], [6.193, 3.728, 22.03], [1.888, 7.699, 16.856], [10.004, 7.229, 23.56], [4.76, 3.727, 23.557], [2.316, 7.229, 23.508], [5.592, 2.016, 17.0], [1.353, 0.01, 19.99], [8.852, 8.976, 23.127], [2.35, 5.48, 21.551], [-0.178, 1.978, 21.738], [5.068, 8.978, 21.74], [7.689, 9.065, 18.462], [8.854, 1.977, 23.128], [5.537, 2.117, 18.992], [-0.216, 0.713, 16.797], [4.756, 0.227, 23.559], [1.854, 1.822, 19.348], [7.562, 0.229, 23.492], [10.003, 0.227, 23.556], [0.169, 3.852, 15.582], [2.132, 4.03, 16.051], [7.565, 3.73, 23.505], [4.544, 5.638, 17.84], [6.186, 0.228, 22.027], [7.596, 1.985, 21.544], [9.318, 8.79, 19.608], [-0.175, 5.479, 21.743], [10.007, 3.726, 23.558], [1.449, 10.01, 13.61], [0.939, 0.228, 22.034], [8.854, 5.475, 23.13], [9.126, 0.173, 20.148], [0.024, 1.837, 18.418], [6.188, 7.228, 22.026], [3.724, 6.246, 15.151], [3.972, 6.039, 19.633], [8.165, 7.941, 16.154], [0.671, 7.528, 19.824], [2.348, 1.974, 21.553], [0.18, 5.476, 19.2], [5.07, 1.978, 21.739], [9.024, 2.086, 19.779], [0.971, 3.604, 19.977], [-0.302, 7.291, 15.906], [6.592, 6.046, 15.138], [3.794, 8.684, 14.638], [3.104, 4.692, 12.812], [0.459, 3.718, 13.64], [8.358, 0.093, 16.36], [0.25, 5.458, 17.247], [9.559, 5.433, 15.044], [7.577, 2.054, 18.515], [9.297, 2.601, 16.393], [0.395, 1.517, 13.074], [0.689, 7.493, 13.863], [5.557, 8.938, 18.958], [2.236, 5.58, 18.887], [9.927, 5.695, 12.852], [3.373, 1.784, 15.712], [1.732, 3.866, 9.562], [7.082, 3.315, 14.541]]}, "notes_on_the_results": {"known_limit": "Where our DFT code holds a lanthanide's 4f shell in the core, it uses pslibrary's PAW files with an added f projector. That projector was set by agreement with VASP, so a repeat in VASP isn't wholly independent. "}, "run_times": ["melt and quench of 2 cells with the learned potential PET-MAD, 64 runs (162 atoms): 2,044 to 5,319 s each on 4 vCPUs (AMD EPYC, Intel Xeon).", "r²SCAN relaxation in our DFT code, 128 runs (162 atoms): 120 to 1,355 s each on 16 vCPUs (AMD EPYC, Intel Xeon).", "HSE06 single point in our DFT code, 4 runs (162 atoms): 487 to 841 s each on 16 vCPUs (AMD EPYC)."]}